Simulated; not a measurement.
{"formula": "YPO4", "space_group": "I4_1/amd", "property": "relaxed structure and ground state", "method": {"name": "BEEF-vdW", "program": "VASP 6.6.1", "in_general": "The crystal is relaxed with density functional theory in VASP, a plane-wave PAW code, using BEEF-vdW, a nonlocal van der Waals functional that was trained on molecules, solids and surfaces, with spin. DFT starts from a learned potential's guess (PET-MAD or PET-OMat) where that lies near the starting structure, and from the starting structure too where the guess goes far. A few collinear magnetic orders are tried wherever a moment survives, and the relaxation keeps the starting symmetry unless such an order lowers it. All this is at 0 K, for perfectly ordered crystals, without zero-point energy, spin–orbit coupling or a Hubbard U. VASP gives the energies, forces and stresses, and our own optimiser moves the atoms and the cell, with the stress corrected for the finite cutoff."}, "structure": {"origin_choice": 2, "cell": {"a": 6.985, "c": 6.071}, "sites": [["Y", "4a", 0, 0.75, 0.125], ["P", "4b", 0, 0.25, 0.375], ["O", "16h", 0, 0.0765, 0.2154]], "relaxed_in": "BEEF-vdW", "starting_structure": "a measured one from the Crystallography Open Database", "before_relaxation": {"space_group": "I4_1/amd", "origin_choice": 2, "cell": {"a": 6.882, "c": 6.018}, "sites": [["Y", "4a", 0, 0.75, 0.125], ["P", "4b", 0, 0.25, 0.375], ["O", "16h", 0, 0.0749, 0.2147]]}}, "values": {"volume_Å3_per_atom": 12.34, "density_g_per_cm3": 4.12, "formation_energy_eV_per_atom": -3.045, "band_gap_eV": 5.94, "least_direct_gap_eV": 6.11, "magnetic_order": "none"}, "measured": ["Measured at an unlisted temperature: a = 6.882 Å and c = 6.018 Å (Milligan et al., Inorganica Chimica Acta 60, 39, 1982; COD 1530427). The relaxed volume is 3.9% larger. In the measured cell, the relaxed fractional coordinates put every atom within 0.02 Å of its measured place."], "notes_on_the_results": {"notes": ["Relaxed YPO₄: space group I4_1/amd, 12 atoms in the primitive cell, 12.34 Å³ per atom, 4.12 g/cm³", "Neighbours: Y has 8 O (4 at 2.35 and 4 at 2.40 Å) [distorted YO₈ triangular dodecahedron]. P has 4 O at 1.55 Å. O has 1 P at 1.55 Å and 2 Y at 2.35 and 2.40 Å. The shortest Y–Y distance is 3.81 Å.", "Formation energy: −3.045 eV per atom, from hcp Y (space group P6_3/mmc), black P (space group Cmce; measured enthalpies usually start from red P or else from white P, which lies higher) and O₂ molecules.", "Magnetism: no moments survive from a start with parallel spins.", "Band gap (BEEF-vdW): 5.94 eV, indirect, from Γ to a point near k = (0.36, 0.36, 0). The least direct gap is 6.11 eV, at Γ. Here k is in the reciprocal axes of the conventional cell."]}, "run_times": {"this_calculation": ["VASP, BEEF-vdW single point, 2 runs (12 atoms): 42 s (32 k-points, spin-polarised, light settings) and 50 s (5×5×5 k-mesh) on 16 vCPUs (AMD EPYC).", "The learned potential PET-OMat, finite-difference Hessian to precondition DFT's relaxation (12 atoms): 9 s on 4 vCPUs (AMD EPYC).", "VASP, BEEF-vdW relaxation (12 atoms, 32 k-points, 4 steps): 2.1 min on 16 vCPUs (AMD EPYC).", "VASP, BEEF-vdW single point with band energies (12 atoms, 4×4×4 k-mesh, bands at 95 k-points): 98 s on 16 vCPUs (AMD EPYC).", "Together these used 86 vCPU-minutes."]}}